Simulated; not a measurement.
{"formula": "La5Al2Sn2", "space_group": "Cmce", "property": "Bader charges", "method": {"name": "r²SCAN, with Bader's analysis of the density", "program": "our DFT code", "known_error": "In our tests on over 100 crystals, our DFT code's and VASP's mean charges of an element differed by 0.01 e in the median, and by about 0.3 e at most, in perchlorates, where our DFT code's match a calculation with all the electrons."}, "notes": ["Sites are numbered by element in the order of the structure's list, and are given only where an element's atoms differ by 0.05 e or more.", "A Bader charge is not an oxidation state: in a salt it's usually smaller, and in an alloy it also counts how the atoms share the space.", "Our own script averages the atoms' charges, and gives any maximum of the density on a bond between two like atoms of a non-metal or metalloid to those atoms.", "Electrons between the atoms, as in an electride, count as an atom's unless the density has a maximum there.", "The values leave out spin–orbit coupling."], "structure": {"cell": {"a": 16.625, "b": 8.449, "c": 8.448}, "sites": [["La", "4a", 0, 0, 0], ["La", "16g", 0.1405, 0.176, 0.3274], ["Al", "8f", 0, 0.1111, 0.6114], ["Sn", "8d", 0.2041, 0, 0]], "relaxed_in": "r²SCAN", "starting_structure": "a calculated one from the Alexandria database"}, "values": {"mean_charges_e": {"La": 1.29, "Al": -1.45, "Sn": -1.77}, "charges_of_unlike_sites_e": {"La1": 1.15, "La2": 1.33}, "mean_basin_volumes_Å3": {"La": 27.2, "Al": 36.2, "Sn": 44.0}}, "ground_state": {"method": "r²SCAN", "program": "our DFT code", "energy_above_hull_meV_per_atom": 85, "magnetic_order": "none"}, "run_times": {"this_property": ["Our DFT code, r²SCAN single point with Bader charges (18 atoms, 144 k-points): 13 s on 16 vCPUs (AMD EPYC)."]}}